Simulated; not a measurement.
{"formula": "YScMg", "space_group": "Cmcm", "property": "electric field gradients and quadrupole couplings", "method": {"name": "r²SCAN", "program": "dft", "known_error": "In our tests on 74 crystals, none a known magnet or with a U, 83 quadrupole couplings lay typically 10% from the measured ones, but small ones can be far off, and in four salts with nearly degenerate d orbitals Fe's Mössbauer splittings were mostly 1.6 to 3 times too large."}, "notes": ["The gradients are for atoms at rest. Vzz is the tensor's principal value of largest size. A coupling is the size of eQVzz/h, for the isotope's tabulated quadrupole moment Q (Stone, IAEA, INDC(NDS)-0833, 2021).", "The gradients are those of the magnetic state, whose order, uneven filling of the orbitals or slight distortion can give a site a gradient or an asymmetry that the structure's symmetry forbids. Where it makes a site's atoms differ, the largest is given. An NQR line leaves out the hyperfine field of that order, which would split it."], "caution": "Some of these results are doubtful; see the notes after them.", "values": {"sites": {"Y": {"Vzz_1e21_V_per_m2": 1.51, "asymmetry": 0.44}, "Sc": {"Vzz_1e21_V_per_m2": 0.32, "asymmetry": 0.74, "Vzz_axis": "along b", "isotope": "45Sc", "quadrupole_coupling_size_MHz": 1.7, "highest_NQR_line_MHz": 0.343}, "Mg": {"Vzz_1e21_V_per_m2": -0.11, "asymmetry": 0.86, "isotope": "25Mg", "quadrupole_coupling_size_MHz": 0.516, "highest_NQR_line_MHz": 0.14}}}, "structure": {"cell": {"a": 3.535, "b": 16.68, "c": 5.445}, "sites": [["Y", "4c", 0, 0.096, 0.25], ["Sc", "4c", 0, 0.7715, 0.25], ["Mg", "4c", 0, 0.4288, 0.25]], "relaxed_in": "r²SCAN", "starting_structure": "a calculated one from the Alexandria database"}, "ground_state": {"method": "r²SCAN", "program": "dft", "energy_above_hull_meV_per_atom": 35, "magnetic_order": "ferromagnetic"}, "notes_on_the_results": {"notes": ["At Y and Mg, a coarser mesh of k-points may change the gradient by up to a quarter, or by 0.04 × 10²¹ V/m² where it is small.", "Where the asymmetry is near 1, Vzz's sign and axis say little.", "The remaining notes are on the crystal's structure and ground state.", "DFT often gives a metal weak moments that the real one lacks, so this one's may not be real."]}, "run_times": {"this_property": ["r²SCAN single point with electric field gradients, 2 runs (6 atoms, spin-polarised): 23 s (1,260 k-points) and 2.8 min (2,500 k-points) on 16 vCPUs."]}}